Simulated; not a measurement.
{"material": "amorphous Al₀.₅Mg₀.₅O₀.₉₁N₀.₂₃ on monolayer WS₂", "family": "amorphous insulators on monolayer channels", "design": {"channel": "WS2", "host": "Mg", "guest": "Al", "share": 0.5, "nitrogen": 0.2}, "what": "one periodic stack of amorphous Al₀.₅Mg₀.₅O₀.₉₁N₀.₂₃ and monolayer WS₂, with two interfaces", "formula": "Al34Mg34W12H8N16O65S24", "method": "A stack is periodic, with one perfect trigonal prismatic sheet of 12 formula units between the two faces of a film of the insulator. The film was melted and quenched alone by the learned potential PET-MAD, with every mass set to 25 u, and four hydrogens on each face, which extra anions balance (two H₂O in an oxide). Restraints kept it within 21 Å, the anions apart, and each hydrogen on an anion near its face. That potential, with D3's dispersion, laid the sheet on the film and set the stack's height. Then r²SCAN+rVV10 relaxed its atoms for up to about eight steps at Γ, and r²SCAN at one other k-point lined up the sheet and the film's middle by the potentials at their atoms. The insulator's edges are medians over 6 cells of the glass alone, which PET-MAD quenched and r²SCAN relaxed. They are from PBE0 with 1/ε∞ of exact exchange, in one snapshot of PET-MAD's zero-point and 300 K vibrations. The sheet is cut from the 2H crystal, as r²SCAN+rVV10 relaxes that. Its edges are the free sheet's in HSE06, each moved as spin–orbit coupling moves r²SCAN's. The code is our DFT code, but for the crystal, the spin–orbit shifts and the glass's ε∞, which are VASP's.", "check_against_measurements": {"summary": "This method failed its check, against 20 barriers for holes by photoemission on MoS₂ and WS₂ of one or more layers. A change of insulator was 1.31 eV off (root mean square), where 0.5 was allowed and predicting no change gives 1.28. The values were 1.0 eV off, and the worst, one each of TiO₂ and ZnO, 2.5 eV. Three changes of channel on silica were 0.95 eV off, against 0.57. Six conduction edges by internal photoemission were from 0.4 eV too low to 1.4 eV too high. These figures are from before hydrogen was tethered to the anions in the melt. The channel's gap, which the barrier for electrons subtracts, is unchecked, as are the density, the permittivity and the bonds.", "properties": {}}, "caveats": ["The barriers rest on the dipoles of the film's faces, which the potential and the assumed amount of hydrogen set, and the standard errors leave that out. The potential feels no long-range field, and nothing keeps a film unpolarised. So a stack's barriers are for the film's middle, between faces whose own can differ by 2 eV. An insulator that is grown on a sheet may meet it quite differently, and its screening of the sheet's gap isn't included.", "A stack has a gap if r²SCAN gives it over 0.3 eV at its one k-point. The others are averaged in, and the mean is unsound if they are the majority.", "By our own rule, a cell is partly crystallised if its cations' strongest Bragg peak is over half a perfect crystal's. Glassy ones have 0.15 to 0.4 of it, and some lie between.", "The hybrid's gaps of these glasses can miss those of real films by about 2 eV either way. Silica's is 9.9 eV against a measured 8.9 (Afanas'ev and Stesmans, 2000).", "The quick quench leaves defects in some films, such as molecules of water, or silicon with under four anions."], "against_photoemission": "This very pair wasn't compared. In the check's Al₂O₃ on monolayer WS₂, the barrier for holes is 0.32 eV above one group's measured value. Nitrogen moves the valence edge, and this design may miss by another amount.", "this_stack": {"electron_barrier_ev": 2.723, "hole_barrier_ev": 0.209, "r2scan_gap_at_one_k_point_ev": 0.856}, "mean_of_all_stacks": {"electron_barrier_ev": 2.259, "hole_barrier_ev": 0.674, "percent_with_a_gap": 93.75}, "partly_crystallised": false, "strongest_bragg_peak_of_the_cations": 0.2, "closest_pair_across_without_hydrogen": {"atoms": "S–Mg", "angstrom": 2.76}, "hydrogens_on_no_anion": 0, "oxygens_with_two_or_more_hydrogens": 0, "quench_ps": 14.1, "structure_from_learned_potential": {"lattice_angstrom": [[10.97, 0.0, 0.0], [-5.485, 9.5, 0.0], [0.0, 0.0, 25.52]], "sites_fractional": [["W", 0.1534, 0.6061, 0.065], ["S", 0.8206, 0.2739, 0.0036], ["S", 0.8207, 0.2739, 0.1265], ["W", 0.3213, 0.9408, 0.0644], ["S", 0.9875, 0.6065, 0.004], ["S", 0.9873, 0.6078, 0.1263], ["W", 0.153, 0.1075, 0.0641], ["S", 0.8201, 0.7734, 0.0037], ["S", 0.8217, 0.7749, 0.1259], ["W", 0.3195, 0.4399, 0.065], ["S", 0.9862, 0.1068, 0.0029], ["S", 0.9874, 0.107, 0.126], ["W", 0.4879, 0.7746, 0.0651], ["S", 0.1539, 0.4404, 0.0035], ["S", 0.153, 0.4389, 0.1265], ["W", 0.4871, 0.2738, 0.064], ["S", 0.155, 0.941, 0.0035], ["S", 0.1543, 0.9421, 0.1252], ["W", 0.6546, 0.6068, 0.065], ["S", 0.3202, 0.2757, 0.0035], ["S", 0.3199, 0.2725, 0.125], ["W", 0.8202, 0.9407, 0.0649], ["S", 0.4877, 0.6074, 0.0041], ["S", 0.4868, 0.6067, 0.126], ["W", 0.6547, 0.1071, 0.0649], ["S", 0.3207, 0.7733, 0.0036], ["S", 0.3198, 0.7727, 0.1253], ["W", 0.8209, 0.4401, 0.0649], ["S", 0.4882, 0.1067, 0.0034], ["S", 0.4879, 0.1089, 0.1251], ["W", 0.9875, 0.7736, 0.0648], ["S", 0.6546, 0.4413, 0.0032], ["S", 0.6533, 0.4382, 0.1255], ["W", 0.9867, 0.2732, 0.0649], ["S", 0.6537, 0.94, 0.0036], ["S", 0.6539, 0.9409, 0.1264], ["Mg", 0.2102, 0.9427, 0.3317], ["N", 0.794, 0.5206, 0.5151], ["Al", 0.0457, 0.6968, 0.8365], ["Mg", 0.6128, 0.244, 0.3581], ["O", 0.1576, 0.5016, 0.5628], ["Al", 0.7095, 0.9248, 0.5109], ["O", 0.6825, 0.512, 0.731], ["Mg", 0.0686, 0.3001, 0.5803], ["O", 0.1, 0.5089, 0.3479], ["Al", 0.4032, 0.4242, 0.583], ["O", 0.8461, 0.9521, 0.7497], ["Al", 0.8292, 0.4894, 0.7754], ["Mg", 0.4428, 0.563, 0.2291], ["O", 0.3278, 0.6965, 0.4883], ["Al", 0.6771, 0.2541, 0.687], ["O", 0.4451, 0.705, 0.8782], ["O", 0.8696, 0.4604, 0.2821], ["Mg", 0.004, 0.8111, 0.403], ["Mg", 0.4483, 0.7638, 0.5538], ["O", 0.9722, 0.2198, 0.2575], ["Mg", 0.5091, 0.3643, 0.8618], ["O", 0.2699, 0.5575, 0.2577], ["O", 0.5701, 0.6812, 0.7838], ["O", 0.6487, 0.089, 0.6615], ["Al", 0.5866, 0.7015, 0.8522], ["O", 0.3842, 0.5216, 0.6971], ["Al", 0.0142, 0.9535, 0.5159], ["O", 0.6436, 0.349, 0.8115], ["Al", 0.5798, 0.1121, 0.4808], ["Al", 0.4272, 0.637, 0.454], ["O", 0.5408, 0.9923, 0.7692], ["O", 0.6344, 0.5732, 0.8749], ["O", 0.2378, 0.3292, 0.6142], ["Mg", 0.766, 0.3528, 0.5658], ["O", 0.4018, 0.3309, 0.5263], ["O", 0.2152, 0.892, 0.404], ["Mg", 0.8889, 0.0218, 0.8247], ["Mg", 0.8288, 0.2627, 0.2838], ["Al", 0.4482, 0.671, 0.7385], ["Al", 0.9064, 0.229, 0.5012], ["O", 0.457, 0.6069, 0.5867], ["Mg", 0.98, 0.3617, 0.393], ["O", 0.8566, 0.9107, 0.2623], ["Mg", 0.7402, 0.6676, 0.4903], ["N", 0.1929, 0.8488, 0.8043], ["O", 0.9904, 0.1889, 0.3967], ["Mg", 0.7528, 0.7297, 0.7485], ["O", 0.1153, 0.4736, 0.6711], ["Al", 0.721, 0.5494, 0.3698], ["O", 0.1963, 0.0767, 0.5017], ["O", 0.0237, 0.8542, 0.5712], ["Al", 0.8862, 0.9178, 0.3299], ["O", 0.6256, 0.2, 0.2695], ["N", 0.774, 0.4092, 0.6435], ["O", 0.065, 0.2169, 0.5106], ["O", 0.8402, 0.1748, 0.8312], ["N", 0.9957, 0.774, 0.8907], ["Mg", 0.5375, 0.8169, 0.3291], ["N", 0.9774, 0.3994, 0.4678], ["O", 0.251, 0.322, 0.3304], ["Al", 0.9861, 0.0384, 0.7019], ["O", 0.0976, 0.1067, 0.8252], ["Al", 0.8173, 0.7087, 0.8661], ["O", 0.3407, 0.9316, 0.2224], ["Mg", 0.6637, 0.7503, 0.4028], ["Mg", 0.6816, 0.4142, 0.263], ["O", 0.8616, 0.9489, 0.545], ["O", 0.3317, 0.0532, 0.6163], ["O", 0.3995, 0.9898, 0.4927], ["Mg", 0.0881, 0.8134, 0.7338], ["Al", 0.9177, 0.5296, 0.4615], ["Al", 0.4585, 0.05, 0.271], ["Mg", 0.4372, 0.959, 0.6446], ["O", 0.1052, 0.7409, 0.2945], ["O", 0.5103, 0.2326, 0.7097], ["N", 0.6071, 0.7509, 0.4819], ["Al", 0.9763, 0.3428, 0.8225], ["N", 0.8639, 0.2354, 0.5714], ["O", 0.3314, 0.7783, 0.6103], ["Al", 0.9866, 0.569, 0.3303], ["N", 0.8954, 0.5722, 0.3916], ["Mg", 0.2581, 0.8141, 0.4634], ["O", 0.7843, 0.2243, 0.3616], ["O", 0.3183, 0.7056, 0.7563], ["Mg", 0.2802, 0.534, 0.3361], ["Mg", 0.9757, 0.6655, 0.5511], ["O", 0.6237, 0.9408, 0.5693], ["Mg", 0.8785, 0.8674, 0.6157], ["Al", 0.1345, 0.1741, 0.3745], ["O", 0.7675, 0.8387, 0.8582], ["O", 0.9815, 0.5975, 0.7251], ["Mg", 0.6799, 0.968, 0.718], ["O", 0.1297, 0.3733, 0.7901], ["N", 0.0622, 0.9942, 0.3539], ["N", 0.4491, 0.6402, 0.3821], ["O", 0.0514, 0.646, 0.6211], ["Mg", 0.2875, 0.7466, 0.2583], ["O", 0.3888, 0.3358, 0.7934], ["O", 0.8689, 0.6747, 0.801], ["O", 0.6941, 0.5899, 0.2307], ["O", 0.8676, 0.0314, 0.6507], ["Al", 0.6901, 0.5108, 0.6596], ["N", 0.5675, 0.3996, 0.3317], ["Mg", 0.1567, 0.8708, 0.6261], ["Mg", 0.6733, 0.1775, 0.8002], ["O", 0.7931, 0.3148, 0.7421], ["O", 0.7389, 0.9382, 0.3634], ["Al", 0.3513, 0.8817, 0.7655], ["Al", 0.1938, 0.6098, 0.6159], ["Al", 0.1584, 0.5278, 0.4948], ["Al", 0.721, 0.7369, 0.2717], ["Mg", 0.32, 0.0782, 0.4383], ["Al", 0.5367, 0.356, 0.7589], ["N", 0.7746, 0.7213, 0.3407], ["N", 0.7372, 0.0814, 0.4677], ["Al", 0.237, 0.2692, 0.4864], ["Mg", 0.1807, 0.9953, 0.8524], ["O", 0.5892, 0.2241, 0.5326], ["O", 0.5596, 0.7812, 0.6874], ["O", 0.5609, 0.7312, 0.2661], ["N", 0.3691, 0.1574, 0.8885], ["Al", 0.5391, 0.6341, 0.6481], ["Mg", 0.3086, 0.1207, 0.6848], ["Mg", 0.3755, 0.1212, 0.5461], ["Al", 0.9556, 0.5047, 0.6663], ["O", 0.7307, 0.6909, 0.6525], ["Al", 0.2217, 0.3717, 0.6792], ["O", 0.4251, 0.9004, 0.3083], ["O", 0.5242, 0.4474, 0.6327], ["O", 0.3603, 0.1207, 0.302], ["Mg", 0.5932, 0.3737, 0.4849], ["O", 0.0293, 0.9074, 0.6809], ["O", 0.2836, 0.4567, 0.4701], ["Al", 0.7612, 0.0764, 0.6081], ["O", 0.9207, 0.8305, 0.4657], ["Mg", 0.1304, 0.5491, 0.7581], ["Al", 0.8012, 0.0956, 0.3985], ["Al", 0.3919, 0.2974, 0.2979], ["O", 0.6211, 0.527, 0.4303], ["O", 0.2826, 0.239, 0.4205], ["Mg", 0.1758, 0.3455, 0.2542], ["Al", 0.1991, 0.2536, 0.7847], ["N", 0.9803, 0.5075, 0.8216], ["Mg", 0.4365, 0.4337, 0.3912], ["O", 0.0833, 0.6624, 0.4904], ["O", 0.3659, 0.3616, 0.2388], ["O", 0.5417, 0.2053, 0.43], ["O", 0.2906, 0.9199, 0.7039], ["N", 0.1623, 0.2018, 0.7137], ["H", 0.9365, 0.1194, 0.2516], ["H", 0.0471, 0.7478, 0.2675], ["H", 0.7359, 0.6193, 0.1964], ["H", 0.3113, 0.9581, 0.1911], ["H", 0.3272, 0.1714, 0.9222], ["H", 0.4323, 0.713, 0.9148], ["H", 0.4248, 0.1129, 0.9028], ["H", 0.0175, 0.7688, 0.9288]]}, "structure_after_r2scan": {"lattice_angstrom": [[10.97, 0.0, 0.0], [-5.485, 9.5, 0.0], [0.0, 0.0, 25.52]], "sites_fractional": [["W", 0.1537, 0.5845, 0.0634], ["S", 0.8211, 0.2515, 0.0015], ["S", 0.8207, 0.2516, 0.1249], ["W", 0.3215, 0.9184, 0.0633], ["S", 0.9875, 0.5838, 0.0016], ["S", 0.9868, 0.5848, 0.1248], ["W", 0.1531, 0.0855, 0.0632], ["S", 0.8188, 0.7508, 0.0019], ["S", 0.8221, 0.7529, 0.1241], ["W", 0.3197, 0.418, 0.0641], ["S", 0.9864, 0.0848, 0.0014], ["S", 0.9866, 0.0847, 0.125], ["W", 0.4875, 0.7522, 0.0634], ["S", 0.1542, 0.4182, 0.002], ["S", 0.1526, 0.4174, 0.1254], ["W", 0.4867, 0.2514, 0.0627], ["S", 0.1557, 0.9199, 0.0022], ["S", 0.1529, 0.9183, 0.124], ["W", 0.6537, 0.5843, 0.0636], ["S", 0.3193, 0.2536, 0.0024], ["S", 0.3201, 0.25, 0.1248], ["W", 0.82, 0.9187, 0.0632], ["S", 0.4867, 0.5846, 0.0025], ["S", 0.4869, 0.5854, 0.1252], ["W", 0.6548, 0.085, 0.0631], ["S", 0.3207, 0.7513, 0.0017], ["S", 0.3202, 0.751, 0.1247], ["W", 0.8207, 0.4178, 0.063], ["S", 0.4882, 0.0844, 0.0016], ["S", 0.4891, 0.0867, 0.124], ["W", 0.9871, 0.7508, 0.0628], ["S", 0.6538, 0.4186, 0.0014], ["S", 0.6533, 0.4159, 0.1245], ["W", 0.987, 0.2512, 0.0634], ["S", 0.6533, 0.9177, 0.0014], ["S", 0.6542, 0.919, 0.1252], ["Mg", 0.2102, 0.9491, 0.3326], ["N", 0.7938, 0.5273, 0.5159], ["Al", 0.0453, 0.7018, 0.8372], ["Mg", 0.6112, 0.2496, 0.3612], ["O", 0.1588, 0.508, 0.5628], ["Al", 0.7106, 0.9314, 0.5114], ["O", 0.6842, 0.5174, 0.7321], ["Mg", 0.0689, 0.3064, 0.5808], ["O", 0.096, 0.5101, 0.3461], ["Al", 0.403, 0.4311, 0.5836], ["O", 0.8461, 0.9582, 0.7509], ["Al", 0.8302, 0.4953, 0.7758], ["Mg", 0.4417, 0.5636, 0.2321], ["O", 0.3275, 0.7016, 0.488], ["Al", 0.6791, 0.2605, 0.6878], ["O", 0.4515, 0.7009, 0.8886], ["O", 0.8683, 0.4638, 0.281], ["Mg", 0.0043, 0.8166, 0.4033], ["Mg", 0.4489, 0.77, 0.5536], ["O", 0.9685, 0.2232, 0.2547], ["Mg", 0.5112, 0.3711, 0.8616], ["O", 0.2697, 0.5608, 0.2582], ["O", 0.5718, 0.6871, 0.7855], ["O", 0.6486, 0.0954, 0.662], ["Al", 0.5885, 0.7072, 0.8537], ["O", 0.3849, 0.5259, 0.699], ["Al", 0.0146, 0.9584, 0.5168], ["O", 0.6453, 0.3551, 0.8121], ["Al", 0.5793, 0.1173, 0.4828], ["Al", 0.4273, 0.6428, 0.4537], ["O", 0.5406, 0.997, 0.7707], ["O", 0.6353, 0.579, 0.8767], ["O", 0.2382, 0.3351, 0.6153], ["Mg", 0.7662, 0.3594, 0.5666], ["O", 0.4013, 0.3386, 0.5267], ["O", 0.2162, 0.8984, 0.4045], ["Mg", 0.8892, 0.0281, 0.8253], ["Mg", 0.8254, 0.2649, 0.2834], ["Al", 0.4487, 0.6757, 0.7401], ["Al", 0.9065, 0.2359, 0.5015], ["O", 0.455, 0.6132, 0.5883], ["Mg", 0.9761, 0.3672, 0.3932], ["O", 0.8604, 0.911, 0.2602], ["Mg", 0.7406, 0.675, 0.4913], ["N", 0.1952, 0.8542, 0.8062], ["O", 0.9884, 0.1949, 0.3953], ["Mg", 0.7532, 0.736, 0.7474], ["O", 0.1174, 0.4804, 0.6718], ["Al", 0.72, 0.5541, 0.3697], ["O", 0.1962, 0.0831, 0.5026], ["O", 0.0245, 0.8601, 0.5723], ["Al", 0.886, 0.9217, 0.3288], ["O", 0.6243, 0.2017, 0.2642], ["N", 0.7756, 0.4162, 0.6446], ["O", 0.0657, 0.2251, 0.5109], ["O", 0.8407, 0.1813, 0.8337], ["N", 0.994, 0.7762, 0.8924], ["Mg", 0.5397, 0.8201, 0.3282], ["N", 0.9769, 0.4061, 0.4681], ["O", 0.2499, 0.3248, 0.3302], ["Al", 0.9859, 0.0449, 0.703], ["O", 0.0985, 0.1128, 0.8268], ["Al", 0.8179, 0.7147, 0.8663], ["O", 0.341, 0.9294, 0.2207], ["Mg", 0.665, 0.7563, 0.4031], ["Mg", 0.6789, 0.4137, 0.2636], ["O", 0.862, 0.954, 0.5455], ["O", 0.3313, 0.0597, 0.6175], ["O", 0.3991, 0.9949, 0.4941], ["Mg", 0.0875, 0.8196, 0.7353], ["Al", 0.917, 0.5362, 0.4621], ["Al", 0.4584, 0.0518, 0.2698], ["Mg", 0.4374, 0.9664, 0.6448], ["O", 0.1036, 0.7458, 0.295], ["O", 0.5118, 0.2381, 0.7107], ["N", 0.6066, 0.7572, 0.4822], ["Al", 0.9765, 0.3491, 0.8234], ["N", 0.8642, 0.2423, 0.5719], ["O", 0.3319, 0.7858, 0.6104], ["Al", 0.9836, 0.5724, 0.3297], ["N", 0.894, 0.5756, 0.3913], ["Mg", 0.258, 0.8203, 0.4645], ["O", 0.7794, 0.2269, 0.3608], ["O", 0.3196, 0.7105, 0.759], ["Mg", 0.2776, 0.5364, 0.338], ["Mg", 0.9763, 0.6713, 0.552], ["O", 0.6243, 0.9472, 0.5698], ["Mg", 0.8786, 0.8738, 0.6167], ["Al", 0.1321, 0.1776, 0.3749], ["O", 0.7681, 0.8454, 0.8603], ["O", 0.9824, 0.6037, 0.7258], ["Mg", 0.682, 0.9743, 0.7176], ["O", 0.1312, 0.3794, 0.792], ["N", 0.0613, 0.9985, 0.3535], ["N", 0.4503, 0.6456, 0.3814], ["O", 0.0529, 0.6519, 0.6216], ["Mg", 0.2831, 0.7482, 0.2617], ["O", 0.3896, 0.3401, 0.7945], ["O", 0.8711, 0.683, 0.8017], ["O", 0.6891, 0.5871, 0.2304], ["O", 0.8651, 0.0363, 0.652], ["Al", 0.6906, 0.5168, 0.6604], ["N", 0.5648, 0.4012, 0.3316], ["Mg", 0.1571, 0.8762, 0.6274], ["Mg", 0.6751, 0.1834, 0.8006], ["O", 0.7949, 0.3194, 0.7431], ["O", 0.7405, 0.9441, 0.3621], ["Al", 0.3515, 0.887, 0.7658], ["Al", 0.1956, 0.6163, 0.6159], ["Al", 0.1579, 0.5334, 0.4947], ["Al", 0.7221, 0.7388, 0.2709], ["Mg", 0.3192, 0.0838, 0.4399], ["Al", 0.5377, 0.3618, 0.7595], ["N", 0.7729, 0.7251, 0.3398], ["N", 0.7367, 0.0874, 0.4679], ["Al", 0.2363, 0.2759, 0.4866], ["Mg", 0.182, 0.0016, 0.8525], ["O", 0.588, 0.2299, 0.5343], ["O", 0.5592, 0.7858, 0.6891], ["O", 0.5643, 0.7375, 0.2638], ["N", 0.379, 0.1592, 0.8877], ["Al", 0.5382, 0.6391, 0.6494], ["Mg", 0.3096, 0.1287, 0.6856], ["Mg", 0.3747, 0.1275, 0.5475], ["Al", 0.9576, 0.5117, 0.6669], ["O", 0.7306, 0.6973, 0.6549], ["Al", 0.2216, 0.3774, 0.6803], ["O", 0.428, 0.9048, 0.3077], ["O", 0.5252, 0.4545, 0.6331], ["O", 0.3585, 0.1218, 0.2994], ["Mg", 0.5935, 0.3809, 0.4863], ["O", 0.0274, 0.9124, 0.6823], ["O", 0.2838, 0.4621, 0.469], ["Al", 0.7613, 0.0836, 0.6086], ["O", 0.9221, 0.8361, 0.4661], ["Mg", 0.1302, 0.5551, 0.7587], ["Al", 0.7994, 0.0998, 0.3982], ["Al", 0.3899, 0.2985, 0.2975], ["O", 0.6219, 0.5328, 0.4301], ["O", 0.2801, 0.2425, 0.4205], ["Mg", 0.1726, 0.3474, 0.2569], ["Al", 0.1995, 0.259, 0.7856], ["N", 0.9806, 0.5137, 0.8227], ["Mg", 0.436, 0.4377, 0.3921], ["O", 0.0828, 0.6689, 0.4908], ["O", 0.3614, 0.3612, 0.2378], ["O", 0.5407, 0.2114, 0.432], ["O", 0.2895, 0.9238, 0.7047], ["N", 0.1622, 0.2072, 0.7147], ["H", 0.9343, 0.1226, 0.2499], ["H", 0.0442, 0.7569, 0.2696], ["H", 0.7385, 0.6171, 0.1974], ["H", 0.2882, 0.9531, 0.1969], ["H", 0.3547, 0.1572, 0.9263], ["H", 0.4217, 0.7693, 0.8857], ["H", 0.4409, 0.1139, 0.8883], ["H", 0.0156, 0.7695, 0.9303]]}, "definitions": "The barrier for holes is the channel's valence edge less the insulator's, and that for electrons is the insulator's conduction edge less the channel's. By our own rule, the glass's valence edge passes over one filled level for every 20 anions, which in oxides usually puts it 0.2 to 0.7 eV under the highest, and with nitrogen can put it further. Its conduction edge passes over up to as many empty levels that are spread over fewer than ten atoms.", "run_times": ["r²SCAN and HSE06 on the channel in our DFT code, 2 runs (3 to 12 atoms): 22 to 28 s each on 16 vCPUs (AMD EPYC, Intel Xeon).", "melt, quench and vibrations of the glass with PET-MAD, 6 runs (128 atoms): 2,380 to 2,779 s each on 4 vCPUs (AMD EPYC).", "r²SCAN relaxation of the glass in our DFT code, 6 runs (128 atoms): 133 to 356 s each on 16 vCPUs (AMD EPYC).", "levels of the glass in our DFT code, once with HSE06 and twice with dielectric-dependent PBE0, 6 runs (128 atoms): 205 to 365 s each on 16 vCPUs (AMD EPYC, Intel Xeon).", "melt and quench of the film with PET-MAD, 16 runs (157 atoms): 1,321 to 4,149 s each on 4 vCPUs (AMD EPYC, Intel Xeon).", "relaxation of the sheet on the film with PET-MAD and D3, 16 runs (193 atoms): 454 to 934 s each on 4 vCPUs (AMD EPYC, Intel Xeon).", "r²SCAN+rVV10 relaxation of the stack in our DFT code, 16 runs (193 atoms): 60 to 250 s each on 16 vCPUs (AMD EPYC, Intel Xeon)."]}